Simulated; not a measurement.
{"formula": "K5RhO4", "space_group": "Pmmn", "property": "electric field gradients and quadrupole couplings", "method": {"name": "r²SCAN", "program": "dft", "known_error": "In our tests on 74 crystals, none a known magnet or with a U, 83 quadrupole couplings lay typically 10% from the measured ones, but small ones can be far off, and in four salts with nearly degenerate d orbitals Fe's Mössbauer splittings were mostly 1.6 to 3 times too large."}, "notes": ["The gradients are for atoms at rest. Vzz is the tensor's principal value of largest size. A coupling is the size of eQVzz/h, for the isotope's tabulated quadrupole moment Q (Stone, IAEA, INDC(NDS)-0833, 2021). A site's number counts its element's sites in the structure's order.", "The gradients are those of the magnetic state, whose order, uneven filling of the orbitals or slight distortion can give a site a gradient or an asymmetry that the structure's symmetry forbids. Where it makes a site's atoms differ, the largest is given. An NQR line leaves out the hyperfine field of that order, which would split it.", "The remaining notes are on the crystal's structure and ground state.", "r²SCAN can choose the wrong magnetic order, or give one to a crystal that really has none."], "caution": "Some of these results are doubtful; see the notes after them.", "structure": {"origin_choice": 2, "cell": {"a": 8.715, "b": 9.009, "c": 4.557}, "sites": [["K", "2a", 0.25, 0.25, 0.0221], ["K", "8g", 0.0715, 0.5654, 0.7426], ["Rh", "2b", 0.25, 0.75, 0.2385], ["O", "4e", 0.25, 0.5212, 0.2344], ["O", "4f", 0.5305, 0.25, 0.7679]], "relaxed_in": "r²SCAN", "starting_structure": "a calculated one from the Alexandria database"}, "values": {"sites": {"K1": {"Vzz_1e21_V_per_m2": -2.8, "asymmetry": 0.87, "Vzz_axis": "along b", "isotope": "39K", "quadrupole_coupling_size_MHz": 4.08, "highest_NQR_line_MHz": 2.29}, "K2": {"Vzz_1e21_V_per_m2": -2.3, "asymmetry": 0.67, "Vzz_axis": "along c", "isotope": "39K", "quadrupole_coupling_size_MHz": 3.35, "highest_NQR_line_MHz": 1.8}, "Rh": {"Vzz_1e21_V_per_m2": 9.12, "asymmetry": 0.66}, "O1": {"Vzz_1e21_V_per_m2": 8.26, "asymmetry": 0.06, "isotope": "17O", "quadrupole_coupling_size_MHz": 5.11, "highest_NQR_line_MHz": 1.53}, "O2": {"Vzz_1e21_V_per_m2": -5.14, "asymmetry": 0.25, "isotope": "17O", "quadrupole_coupling_size_MHz": 3.18, "highest_NQR_line_MHz": 0.944}}}, "ground_state": {"method": "r²SCAN", "program": "dft", "energy_above_hull_meV_per_atom": 23, "magnetic_order": "antiferromagnetic"}, "notes_on_the_results": {"notes": ["Where the asymmetry is near 1, Vzz's sign and axis say little.", "The remaining notes are on the crystal's structure and ground state.", "Without a U, the gap in r²SCAN of a compound with moments on an open d shell can be several times too narrow.", "The ground state leaves out spin–orbit coupling, which is strong on Rh, and can change or remove the moments, and with them the order and any gap."]}, "run_times": {"this_property": ["r²SCAN single point with electric field gradients (40 atoms, 64 k-points, spin-polarised): 43 s on 16 vCPUs (Intel Xeon)."]}}